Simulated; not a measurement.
{"what": "The passage of one Ar atom from the gas through monolayer 1H-MoS₂ with a 21.8° tilt boundary of pentagons and heptagons, with S–S bonds.", "series": ["Gases through monolayer 1H-MoS₂ with a 21.8° tilt boundary of pentagons and heptagons, with S–S bonds (the gas changes)", "Ar through openings in monolayer 1H-MoS₂ (the opening changes)"], "method": "Plane-wave PAW DFT in VASP 6.6.1, with Gaussian smearing of 0.01 eV, and a correction of the energy for the cell's dipole. Structures, and every value that names no other method, are from r²SCAN+rVV10 on Γ alone, at its own lattice constant. Structures, paths and vibrations are on quicker settings (450 eV, coarser grids and softer datasets), and the values under energies are single points at 500 eV. At each minimum and top the next lower total moment was tried too. So was the next higher, if the free guest and the empty sheet have that much, if moments were opposed, or if the gap for turning a spin was under 1.2 eV. Where a low-lying state had two or more unpaired electrons on separate atoms, one start with those opposed was tried as well. The values of HSE06+D3(BJ), rev-vdW-DF2, RPBE+D3(0) are single points at those structures, from r²SCAN+rVV10's lowest spin state and any of another total within 0.4 eV, and not their own minima or saddles. D3 is added by the library dftd3, with no three-body term. The periodic cell is neutral, with one guest, and the sheet free-standing, with no substrate or field. Spin is collinear, with no spin–orbit coupling. Energies are static, with no zero-point or thermal terms, except where they say so.", "search": "The learned potential PET-MAD-S 1.6 proposed the structures. It relaxed the gas from 36 random places and turns within the sheet, each at a fixed height and within 2.3 Å of the defect's middle, and from ten above it. From 3 of the lowest of those in which the gas and the sheet stayed whole, it pulled the gas out to both sides, which gave 2 whole ways through. r²SCAN+rVV10 followed the lowest from end to end, by our own optimiser: each image was relaxed across the path, with a spring to its proposed place, and the saddles of any highest humps were then converged with no spring. A saddle's order was tested only in the gas's own vibrations. Minima were relaxed in r²SCAN+rVV10 with every atom free and the cell fixed. No way was tried on which the gas comes out in pieces or changes atoms with the sheet, and reactions weren't searched for, so a lower route or minimum may exist.", "lab_check": "This kind missed four of its five marks against measurements, in r²SCAN+rVV10, one of them only for want of two rates. The barriers out of bilayer silica's cage for Ar, Kr and Xe are 1% under, 11% over and 22% over those that we infer from release temperatures on Ru (Zhong et al., Adv. Funct. Mater. 29, 1806583), so their rise from Ar to Xe is 57% too steep. Ten wells on graphene are 19% deeper in all than values scaled from graphite's, and neon's twice as deep. Three wells' heights are within 4%. Of twelve measured limits on rates through perfect sheets, ten are met, and for two we have no rate. We found no measured barrier for a known vacancy, boundary or hole, so those are unchecked.", "known_errors": "The search can miss a lower path or minimum. Eight random cases were searched again, harder and from another seed: seven gave the same within 2 meV, and one a top 16% higher. In cells 1.8 times as large, three cases on graphene and h-BN had tops and wells within 7%. The other functionals are at the main one's lattice constant, so part of their spread is strain. In graphene and h-BN, RPBE gains about 0.8 eV for each Å by which the sheet's bonds lengthen in all, which can be most of a low barrier, and rev-vdW-DF2 a third of that. On the chalcogenides that turns the relaxations' noise into up to 0.01 eV, or all of helium's well. ", "definitions": "Energies count from the free, relaxed gas and the empty sheet, unless they say otherwise. The path runs from above the sheet to below it. A height is that of the gas's centre of mass over the sheet's middle plane, as that lies about the opening. A well is a minimum in which the gas is whole, and none of its atoms lies within 1.2 times their covalent radii's sum of one of the sheet's. A minimum that fails that test counts as bonded, but for a noble gas's. The energy that is simply called the well's is that of the lowest before the path's first hump, or where the faces are alike, of any deeper one after its last, whose mirror image would come first. One within the opening is any between the first and last humps, and can lie outside the sheet. The contacts are the shortest, and the tightest for the atoms' covalent radii, and needn't be whole shells. An element's widening is the mean move, away from the gas and within the sheet's plane, of its atom that is nearest to the gas and any up to 0.3 Å further.", "doubts": ["Some of these results are doubtful; see the notes after them."], "empty_sheet": {"cell": "Mo40S80", "lattice_constant_A": 3.176, "faces_are_alike": true, "widest_straight_channel_radius_to_the_nuclei_A": 2.02, "cell_moment_muB": 0, "gap_between_the_cells_levels_at_Γ_eV": {"r²SCAN+rVV10": 0.1, "HSE06+D3(BJ)": 0.57}, "about": "The cell holds two opposed boundaries, 10.5 Å apart. Its sides were relaxed beforehand in another program (our DFT code), and scaled to this lattice constant. The second boundary has the other element's like bonds, and the gap can be its."}, "free_gas": {"moment_muB": 0}, "outcome": "There is no barrier to give, as a single point at the top, of the empty sheet or of the free gas gave no result.", "energies": {"well_over_the_free_gas_eV": {"r²SCAN+rVV10": -0.114, "HSE06+D3(BJ)": -0.145, "rev-vdW-DF2": -0.108, "RPBE+D3(0)": -0.104}, "well_within_the_opening_over_the_free_gas_eV": {"r²SCAN+rVV10": 6.44, "HSE06+D3(BJ)": 6.31, "rev-vdW-DF2": 6.15, "RPBE+D3(0)": 6.84}}, "agreement": {"well_over_the_free_gas": "The 4 functionals span 0.041 eV (36% of r²SCAN+rVV10's value), and agree on the sign."}, "the_gas's_vibrations_per_cm": {"about": "Harmonic, with the sheet held still, and negative where imaginary. Those under about 100 are within the noise.", "at_the_top": [231, 344], "along_the_path": 93}, "what_zero_point_energy_would_add_to_the_top_eV": 0.036, "well_before_the_top": {"height_A": 4.63, "from_the_axis_A": 0.17, "closest_contacts_A": ["Ar to S 3.73", "Ar to S 3.74", "Ar to S 3.74", "Ar to S 3.74"], "bader_charge_e": -0.01, "largest_move_of_a_sheet_atom_A": 0.0, "cell_moment_muB": 0, "gap_between_the_cells_levels_at_Γ_eV": {"r²SCAN+rVV10": 0.11, "HSE06+D3(BJ)": 0.58}}, "well_within_the_opening": {"height_A": 0.0, "from_the_axis_A": 0.19, "closest_contacts_A": ["Ar to Mo 2.37", "Ar to Mo 2.45", "Ar to Mo 2.45"], "bader_charge_e": -0.09, "widening_A": {"Mo": 0.22}, "largest_move_of_a_sheet_atom_A": 0.28, "cell_moment_muB": {"r²SCAN+rVV10": 2.0, "HSE06+D3(BJ)": 2.0, "rev-vdW-DF2": 2.0, "RPBE+D3(0)": 2.0}, "largest_opposed_moments_in_the_atoms'_spheres_muB": {"r²SCAN+rVV10": [0.44, -0.13], "HSE06+D3(BJ)": [0.57, -0.28]}, "gap_between_the_cells_levels_at_Γ_eV": {"r²SCAN+rVV10": 0.08, "HSE06+D3(BJ)": 0.52}}, "top_of_the_path": {"height_A": -1.09, "from_the_axis_A": 0.54, "closest_contacts_A": ["Ar to Mo 2.47", "Ar to Mo 2.76"], "widening_A": {"Mo": 0.21}, "largest_move_of_a_sheet_atom_A": 1.29, "sheet_bonds_opened": ["Mo–S from 2.45 to 3.88 Å"], "energy_of_deforming_the_sheet_alone_eV": 3.9}, "path": {"about": "In r²SCAN+rVV10 on the quicker settings, with the smearing's entropy. Here energies count from the first image, in which the gas is already near the sheet, at about -0.11 eV from the free gas. The images include the saddles that were climbed. The others are only roughly relaxed, on springs, and can lie a few per cent over those. Of two humps that mirror each other only one was climbed. ", "images_height_A": [4.66, 4.2, 3.7, 3.2, 2.79, 2.46, 1.98, 1.52, 1.14, 0.76, 0.39, -0.01, -0.38, -1.09, -1.11, -1.48, -1.93, -2.39, -2.78, -3.18, -3.66, -4.13, -4.67], "images_eV": [0.0, 0.06, 0.38, 1.38, 3.4, 5.11, 6.09, 6.73, 7.03, 7.09, 6.85, 6.63, 6.86, 6.87, 7.04, 6.77, 6.18, 5.24, 3.63, 1.57, 0.46, 0.07, 0.0], "saddles": [{"height_A": -1.09, "eV": 6.87}]}, "structures": {"about": "Cartesian positions in Å, from r²SCAN+rVV10, of the guest and then of 30 of the sheet's atoms about its way.", "cell": [[16.949, 0.0, 0.0], [0.0, 20.992, 0.0], [0.0, 0.0, 17.0]], "empty": ["Mo -0.55 2.24 0.00", "S -1.19 3.99 1.55", "S -1.19 3.99 -1.54", "S -1.87 1.03 1.67", "S -1.87 1.03 -1.67", "S 1.22 1.80 1.53", "S 1.22 1.80 -1.53", "Mo 2.41 3.28 0.00", "S 1.80 5.02 1.56", "S 1.80 5.02 -1.56", "Mo 0.02 5.40 0.00", "Mo -0.55 -2.24 0.00", "S 1.22 -1.80 1.53", "S 1.22 -1.80 -1.53", "S -1.87 -1.03 1.67", "S -1.87 -1.03 -1.67", "Mo -3.04 4.36 0.00", "S -1.20 -3.99 1.54", "S -1.20 -3.99 -1.55", "S -4.80 0.00 1.56", "S -4.80 0.00 -1.56", "Mo 2.41 -3.28 0.00", "S -4.28 3.06 1.60", "S -4.28 3.06 -1.60", "Mo -3.67 1.41 0.00", "Mo 4.80 1.41 0.00", "Mo 1.90 0.00 0.00", "S 3.68 0.00 1.56", "S 3.68 0.00 -1.56", "Mo -3.67 -1.41 0.00"], "well_before_the_top": ["Ar 0.17 0.01 4.63", "Mo -0.55 2.24 0.00", "S -1.19 3.99 1.55", "S -1.20 3.99 -1.55", "S -1.87 1.03 1.67", "S -1.87 1.03 -1.67", "S 1.22 1.80 1.53", "S 1.22 1.80 -1.53", "Mo 2.41 3.28 0.00", "S 1.80 5.02 1.56", "S 1.80 5.02 -1.56", "Mo 0.02 5.39 0.00", "Mo -0.55 -2.24 0.00", "S 1.22 -1.80 1.53", "S 1.22 -1.80 -1.53", "S -1.87 -1.03 1.67", "S -1.87 -1.03 -1.67", "Mo -3.04 4.36 0.00", "S -1.19 -3.99 1.55", "S -1.19 -3.99 -1.55", "S -4.80 0.00 1.57", "S -4.80 0.00 -1.56", "Mo 2.41 -3.28 0.00", "S -4.28 3.06 1.60", "S -4.28 3.06 -1.60", "Mo -3.67 1.41 0.00", "Mo 4.80 1.41 0.00", "Mo 1.89 0.00 0.00", "S 3.68 0.00 1.57", "S 3.68 0.00 -1.56", "Mo -3.67 -1.41 0.00"], "well_within_the_opening": ["Ar -0.19 0.00 0.01", "Mo -0.63 2.41 0.00", "S -1.21 4.07 1.58", "S -1.21 4.07 -1.57", "S -2.03 1.06 1.79", "S -2.03 1.06 -1.79", "S 1.31 1.90 1.51", "S 1.31 1.89 -1.51", "Mo 2.47 3.38 0.00", "S 1.81 5.08 1.57", "S 1.81 5.08 -1.57", "Mo 0.03 5.43 0.00", "Mo -0.63 -2.41 0.01", "S 1.31 -1.90 1.51", "S 1.31 -1.90 -1.51", "S -2.03 -1.06 1.80", "S -2.03 -1.06 -1.79", "Mo -3.05 4.38 0.00", "S -1.21 -4.07 1.58", "S -1.21 -4.07 -1.57", "S -4.85 0.00 1.58", "S -4.85 0.00 -1.57", "Mo 2.47 -3.38 0.00", "S -4.31 3.08 1.60", "S -4.31 3.08 -1.60", "Mo -3.73 1.42 0.00", "Mo 4.83 1.42 0.00", "Mo 2.18 0.00 0.00", "S 3.81 0.00 1.64", "S 3.81 0.00 -1.63", "Mo -3.73 -1.42 0.00"], "top_of_the_path": ["Ar -0.38 0.39 -1.34", "Mo -0.43 2.50 -0.05", "S -1.16 4.08 1.52", "S -1.10 4.12 -1.65", "S -1.88 1.08 1.31", "S -2.67 0.60 -2.57", "S 1.31 1.83 1.47", "S 1.55 2.15 -1.53", "Mo 2.57 3.46 0.10", "S 1.82 5.12 1.67", "S 1.93 5.16 -1.49", "Mo 0.09 5.48 0.01", "Mo -0.66 -2.39 -0.30", "S 1.12 -1.74 1.29", "S 1.32 -1.86 -1.67", "S -1.87 -1.02 1.26", "S -2.30 -1.42 -2.21", "Mo -2.98 4.35 -0.11", "S -1.23 -3.98 1.39", "S -1.26 -4.19 -1.73", "S -4.77 -0.03 1.41", "S -5.05 -0.07 -1.68", "Mo 2.39 -3.32 -0.08", "S -4.19 2.97 1.43", "S -4.30 3.12 -1.74", "Mo -3.75 1.35 -0.28", "Mo 4.83 1.44 0.05", "Mo 2.07 0.07 -0.10", "S 3.68 0.00 1.57", "S 3.80 0.07 -1.64", "Mo -3.80 -1.50 -0.21"]}, "notes_on_the_results": {"doubts": ["A run on the finer k-mesh gave no result, so all values are from the coarser one."]}, "run_times": ["r²SCAN+rVV10 relaxations of the perfect sheet's unit in VASP, at eight lattice constants (3 atoms): 1,317 s on 8 vCPUs (AMD EPYC).", "r²SCAN+rVV10 relaxation in VASP, with any trials of other spin states, 6 runs (120 to 121 atoms): 18,741 to 30,064 s each on 32 vCPUs (AMD EPYC, Intel Xeon).", "a search for resting places and paths, by the learned potential PET-MAD-S 1.6 (121 atoms): 968 s on 8 vCPUs (Intel Xeon).", "r²SCAN+rVV10 relaxation of one image across its path, in VASP, 23 runs (121 atoms): 915 to 6,467 s each on 16 vCPUs (AMD EPYC, Intel Xeon).", "r²SCAN+rVV10 search for a saddle in VASP, with the guest's vibrations and any trials of other spin states there (121 atoms): 12,043 s on 32 vCPUs (AMD EPYC).", "single points in VASP, with any trials of other spin states, by r²SCAN+rVV10, rev-vdW-DF2, RPBE+D3(0), 3 runs (1 to 121 atoms): 310 to 24,459 s each on 16 vCPUs (AMD EPYC, Intel Xeon).", "a hybrid's single point in VASP, with no result as it passed its time limit, 4 runs: 54,004 s each on 32 vCPUs (AMD EPYC).", "single points in VASP, with any trials of other spin states, by r²SCAN+rVV10, HSE06+D3(BJ), 3 runs (120 to 121 atoms): 28,505 to 52,403 s each on 60 vCPUs (Intel Xeon).", "single points in VASP, with no result as it ran out of memory: 50,459 s on 16 vCPUs (AMD EPYC).", "single points in VASP, with no result as it passed its time limit: 54,004 s on 32 vCPUs (AMD EPYC).", "a hybrid's single point in VASP, with no result as it passed its time limit: 54,004 s on 60 vCPUs (Intel Xeon).", "single points in VASP, with no result as it passed its time limit: 54,004 s on 16 vCPUs (AMD EPYC).", "single points in VASP, with any trials of other spin states, by r²SCAN+rVV10, rev-vdW-DF2, RPBE+D3(0) (121 atoms): 53,558 s on 32 vCPUs (AMD EPYC).", "single points in VASP, with any trials of other spin states, by r²SCAN+rVV10 (120 atoms): 19,543 s on 16 vCPUs (AMD EPYC).", "single points of the free guest in VASP, with no result as it ran out of memory: 211 s on 8 vCPUs (Intel Xeon).", "single points in VASP, with any trials of other spin states, by r²SCAN+rVV10, HSE06+D3(BJ) (1 atoms): 226 s on 8 vCPUs (Intel Xeon).", "single points in VASP, with any trials of other spin states, by r²SCAN+rVV10 (1 atoms): 88 s on 8 vCPUs (AMD EPYC)."]}